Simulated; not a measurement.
{"formula": "PrAlGe", "space_group": "I4_1md", "property": "optical response and colour of a metal", "method": {"name": "r²SCAN", "program": "our DFT code", "known_error": "In our tests on 21 metals, its reflectance near 633 nm missed the measured one by 4 percentage points in the median, but by 19 to 28 in copper, TiN and AuAl₂, and in an earlier test by 38 in VN."}, "notes": ["The spectrum is that of independent particles, without local fields or spin–orbit coupling. The free electrons' damping isn't calculated, but taken as 0.1 eV. The transitions between bands are smeared by 0.1 eV, and their lifetimes, which would smooth peaks and dips, are left out.", "A reflectance is a flat surface's at normal incidence, and the colour is that of its mirror reflection in daylight. They and ε are means over polarisations. The film is free-standing and has that mean ε, and the sunlight is AM1.5G. The sphere is far smaller than the wavelength, and a value for a range is a mean over photon energy. The dip is the lowest clear local minimum from 390 to 750 nm, and its place is only rough.", "The 4f electrons of Pr are held in the core, so every transition from or to them is missing.", "The remaining notes are on the crystal's structure and ground state.", "Pr is calculated as trivalent, with its 4f electrons held in the core, so their moment and levels are left out. Its PAW file is pslibrary's, regenerated with an added f projector that was set by agreement with VASP."], "caution": "Some of these results are doubtful; see the notes after them.", "structure": {"cell": {"a": 4.301, "c": 14.702}, "sites": [["Pr", "4a", 0, 0, 0], ["Al", "4a", 0, 0, 0.416], ["Ge", "4a", 0, 0, 0.5825]], "relaxed_in": "r²SCAN", "starting_structure": "a measured one from the Crystallography Open Database"}, "values": {"unscreened_plasma_energy_of_free_electrons_eV": null, "polarisation_of_plasmon_and_onset": "none, as they are those of the mean ε", "lowest_plasmon_eV": null, "interband_onset_eV": null, "reflectance_percent": {"450 nm": 45, "550 nm": 50, "633 nm": 52, "650 nm": 53}, "permittivity_at_633_nm": {"ε1": 1.9, "ε2": 20}, "dip_in_reflectance": {"wavelength_nm": 420, "reflectance_percent": 42}, "interband_ε2": {"0.5 eV": 73, "0.75 eV": 58, "1 eV": 37, "1.25 eV": 26, "1.5 eV": 26, "2 eV": 20, "3 eV": 14, "5 eV": 11}, "colour_CIELAB": {"L*": 76, "a*": 0, "b*": 6, "C*": 6}, "sunlight_absorbed_by_an_opaque_piece_percent": 46, "daylight_through_a_10_nm_film_percent": 26, "width_of_hyperbolic_range_eV": 0.0, "absorption_of_a_small_sphere_in_water_um2_per_um3": {"400 to 700 nm": 15, "700 to 1350 nm": 5.0}, "mean_interband_ε2_from_800_to_2500_nm": 42}, "ground_state": {"method": "r²SCAN", "program": "our DFT code", "energy_above_hull_meV_per_atom": 0, "magnetic_order_without_4f_moments": "none"}, "notes_on_the_results": {"notes": ["In this method it is a semimetal, whose few free carriers depend on how the Fermi level is smeared. Their plasma energy comes out about 1.3 eV (1.5 across c and 1.1 along c), which is too rough to count as a value, and the plasmon gets none either.", "Up to 8 eV, the mean ε₂ of the transitions between bands has a local peak of 73 at 0.6 eV. It is already over 1 at 0.3 eV, the lowest energy that is looked at, so no onset is given.", "At 633 nm, depending on the polarisation, it reflects 53% across c and 50% along c, a contrast of 3 points.", "Between 0.5 and 5 eV, a small sphere of it in water absorbs with its most prominent peak at 2.80 eV, where its cross-section for each volume is 20 μm² per μm³ and ε is 1.4 + 11i for the polarisation that absorbs most. By 5 eV that cross-section has risen further, to 50. The sphere's plasmon needs ε₁ near −3.5 and a small ε₂.", "From 3.26 eV to 4.01 eV, ε₁ is negative for one polarisation and positive for another, and that is the widest of several such stretches. But to count as hyperbolic it has to be larger in size than ε₂ in both, and no such range is 0.05 eV wide. Within that stretch it comes nearest at 3.54 eV, where ε is 2.6 + 15i across c and −2.8 + 16i along c."]}, "run_times": {"this_property": ["Our DFT code, r²SCAN single point with independent-particle optics (6 atoms, 400 k-points, 49 empty bands): 12 min on 4 vCPUs (Intel Xeon)."]}}